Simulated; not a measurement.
{"formula": "Zn3Ta2O8", "space_group": "C2/c", "property": "band gap under pressure", "method": {"name": "r²SCAN, from cells of slightly less and more volume with the shape and atoms relaxed, at 0 K", "program": "dft", "known_error": "In our tests of r²SCAN on nine mostly stiff crystals without moments, the gap's dE/d ln V was on average 1.0 eV from the measured one and its dE/dP 7 meV per GPa, though a soft crystal's error per GPa can be many times that."}, "notes": ["The slopes leave out spin–orbit coupling, which can change them.", "The remaining notes are on the crystal's structure and ground state.", "In a wide-gap oxide of Ti, V, Nb, Ta, Mo or W, the gap in r²SCAN is typically 0 to 15% below the measured edge of absorption, by our tests."], "caution": "Some of these results are doubtful; see the notes after them.", "values": {"gap_slope_with_pressure_meV_per_GPa": null, "gap_slope_with_log_volume_eV": null, "least_direct_gap_slope_with_log_volume_eV": -4.4, "hydrostatic_bulk_modulus_GPa": 129}, "structure": {"cell": {"a": 8.865, "b": 8.411, "c": 9.504, "beta": 116.09}, "sites": [["Zn", "4e", 0, 0.2378, 0.25], ["Zn", "8f", 0.1579, 0.4778, 0.9954], ["Ta", "8f", 0.0813, 0.1424, 0.6272], ["O", "8f", 0.0401, 0.1014, 0.1045], ["O", "8f", 0.0547, 0.3639, 0.5905], ["O", "8f", 0.15, 0.1345, 0.8552], ["O", "8f", 0.1968, 0.3767, 0.3548]], "relaxed_in": "r²SCAN", "starting_structure": "a calculated one from the Materials Project"}, "ground_state": {"method": "r²SCAN", "program": "dft", "energy_above_hull_meV_per_atom": 0, "band_gap_eV": 4.26, "band_gap_with_spin_orbit_eV": 4.25, "magnetic_order": "none"}, "notes_on_the_results": {"notes": ["With 2% less and more volume (steps of 0.02 in ln V), and the shape and atoms relaxed, the pressure changes by +2.65 and −2.53 GPa, which is a bulk modulus of 129 GPa. Each 1% of volume changes a by 0.14%, b by 0.32% and c by 0.39%, and the angles too.", "The r²SCAN gap changes by +92 meV when squeezed and by −103 meV when stretched. Those make no single slope, as the top of the valence bands moves to another k-point when squeezed. The squeezed side alone gives a dE/d ln V of −4.62 eV and the stretched side −5.15, and neither counts as a result.", "The least direct gap changes by +86 meV when squeezed and by −90 meV when stretched, so its dE/d ln V is −4.40 eV and its dE/dP is 34.0 meV per GPa."]}, "run_times": {"this_property": ["r²SCAN relaxation in a fixed cell, 9 runs (26 atoms, 144 k-points): from 33 s (4 steps) to 1.9 min (7 steps) on 16 vCPUs, summing to 9.5 min.", "r²SCAN single point with band energies, 3 runs (26 atoms): from 9 s (32 k-points, bands at 60 k-points) to 18 s (36 k-points, bands at 59 k-points) on 16 vCPUs, summing to 38 s.", "Together these used 2.7 vCPU-hours."]}}